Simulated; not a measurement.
{"material": "amorphous Ba₀.₇Al₀.₃O₁.₁₅ on GaN", "family": "amorphous insulators on GaN and silicon carbide", "design": {"channel": "GaN", "host": "Ba", "guest": "Al", "share": 0.3, "nitrogen": 0}, "what": "one periodic stack of amorphous Ba₀.₇Al₀.₃O₁.₁₅ and GaN(0001), with two interfaces", "formula": "Al14Ba33Ga120H18N120O63", "method": "Quenched from the melt with the learned potential PET-MAD, and partly relaxed in r²SCAN with the channel's inner planes held. The barriers use this stack's line-up, HSE06 edges for the channel, and dielectric-dependent PBE0 edges for the vibrating glass. The channel is two mirrored halves, whose backs are capped with hydrogen and face each other across a gap.", "check_against_measurements": {"summary": "Barriers for holes were compared with 18 photoemission values from three groups, mostly of simple oxides on GaN. A change of insulator within one group's values was 0.63 eV off, against 1.03 eV for predicting no change, but among the metal oxides alone it was hardly better than predicting no change. Barriers for electrons failed the same check (1.6 eV off, no better than no change), and oxynitrides, the interface's own dipole and the other properties are unchecked.", "properties": {"barrier for holes": {"bar": "missed, with an error in a change of 0.63 eV, where 0.5 was allowed and predicting no change gives 1.03", "least_change_taken_as_resolved": "0.65 eV"}}, "failed": {"barrier for electrons": "an error in a change of 1.63 eV, against a bar of 0.50 and 1.60 for predicting no change"}}, "known_limit": "Against 12 measured cases on GaN and SiC, ten of this method's conduction edges were within about 0.8 eV, as often high as low. MgO's was about 3 eV too low, and that of an oxide of Al and Ti 1.5 eV too high. So a change in the barrier for electrons between insulators was no better than predicting none.", "caveats": ["By our own rule, a cell is partly crystallised if its cations' strongest Bragg peak is over half a perfect crystal's. Glassy ones have 0.15 to 0.4 of it, and some lie between.", "The hybrid's gaps of these glasses can miss those of real films by about 2 eV either way. Silica's is 9.9 eV against a measured 8.9 (Afanas'ev and Stesmans, 2000), and MgO's barriers on GaN are 2.3 eV for holes and 0.1 for electrons, against a measured 1.2 and 2.8 (Supardan and colleagues, 2019)."], "quench_ps": 13.8, "partly_crystallised": false, "strongest_bragg_peak_of_the_cations": 0.182, "barriers_ev": {"electrons": 0.874, "holes": 0.699}, "r2scan_gap_at_one_k_point_ev": 2.048, "largest_force_left_ev_angstrom": 0.129, "structure_from_learned_potential": {"lattice_angstrom": [[9.567, 5.524, 0.0], [-9.567, 5.524, 0.0], [0.0, 0.0, 50.916]], "sites_fractional": [["Ga", 0.0074, 0.5218, 0.549], ["Ga", 0.1554, 0.8147, 0.5473], ["Ga", 0.0024, 0.0011, 0.5555], ["Ga", 0.1659, 0.338, 0.5504], ["Ga", 0.3424, 0.6714, 0.5482], ["Ga", 0.3324, 0.1613, 0.5534], ["Ga", 0.4975, 0.4941, 0.5511], ["Ga", 0.6704, 0.838, 0.5525], ["Ga", 0.4944, 0.9963, 0.5507], ["Ga", 0.6708, 0.3423, 0.5511], ["Ga", 0.8391, 0.668, 0.5437], ["Ga", 0.832, 0.174, 0.5554], ["N", 0.1793, 0.6664, 0.5347], ["N", 0.3242, 0.991, 0.5387], ["N", 0.1658, 0.1674, 0.5404], ["N", 0.3368, 0.5014, 0.5374], ["N", 0.5077, 0.8373, 0.5373], ["N", 0.4978, 0.3296, 0.5386], ["N", 0.6684, 0.6668, 0.5398], ["N", 0.8381, 0.0067, 0.541], ["N", 0.6638, 0.1684, 0.54], ["N", 0.8359, 0.5018, 0.5356], ["N", 0.0009, 0.8394, 0.5373], ["N", 0.9972, 0.3421, 0.5401], ["Ga", 0.1683, 0.6662, 0.4978], ["Ga", 0.3331, 0.0, 0.5002], ["Ga", 0.1666, 0.1661, 0.5013], ["Ga", 0.3333, 0.4997, 0.4996], ["Ga", 0.5013, 0.8344, 0.4996], ["Ga", 0.4992, 0.3322, 0.5005], ["Ga", 0.6647, 0.6668, 0.4999], ["Ga", 0.8348, 0.0018, 0.5018], ["Ga", 0.6671, 0.1668, 0.5011], ["Ga", 0.8331, 0.4982, 0.4981], ["Ga", 0.0015, 0.8368, 0.4989], ["Ga", 0.9988, 0.3335, 0.5009], ["N", 0.0, 0.5, 0.4875], ["N", 0.1667, 0.8333, 0.4875], ["N", 0.0, 0.0, 0.4875], ["N", 0.1667, 0.3333, 0.4875], ["N", 0.3333, 0.6667, 0.4875], ["N", 0.3333, 0.1667, 0.4875], ["N", 0.5, 0.5, 0.4875], ["N", 0.6667, 0.8333, 0.4875], ["N", 0.5, 0.0, 0.4875], ["N", 0.6667, 0.3333, 0.4875], ["N", 0.8333, 0.6667, 0.4875], ["N", 0.8333, 0.1667, 0.4875], ["Ga", 0.0, 0.5, 0.449], ["Ga", 0.1667, 0.8333, 0.449], ["Ga", 0.0, 0.0, 0.449], ["Ga", 0.1667, 0.3333, 0.449], ["Ga", 0.3333, 0.6667, 0.449], ["Ga", 0.3333, 0.1667, 0.449], ["Ga", 0.5, 0.5, 0.449], ["Ga", 0.6667, 0.8333, 0.449], ["Ga", 0.5, 0.0, 0.449], ["Ga", 0.6667, 0.3333, 0.449], ["Ga", 0.8333, 0.6667, 0.449], ["Ga", 0.8333, 0.1667, 0.449], ["N", 0.1667, 0.6667, 0.4365], ["N", 0.3333, 1.0, 0.4365], ["N", 0.1667, 0.1667, 0.4365], ["N", 0.3333, 0.5, 0.4365], ["N", 0.5, 0.8333, 0.4365], ["N", 0.5, 0.3333, 0.4365], ["N", 0.6667, 0.6667, 0.4365], ["N", 0.8333, 1.0, 0.4365], ["N", 0.6667, 0.1667, 0.4365], ["N", 0.8333, 0.5, 0.4365], ["N", 0.0, 0.8333, 0.4365], ["N", 1.0, 0.3333, 0.4365], ["Ga", 0.1667, 0.6667, 0.398], ["Ga", 0.3333, 1.0, 0.398], ["Ga", 0.1667, 0.1667, 0.398], ["Ga", 0.3333, 0.5, 0.398], ["Ga", 0.5, 0.8333, 0.398], ["Ga", 0.5, 0.3333, 0.398], ["Ga", 0.6667, 0.6667, 0.398], ["Ga", 0.8333, 1.0, 0.398], ["Ga", 0.6667, 0.1667, 0.398], ["Ga", 0.8333, 0.5, 0.398], ["Ga", 0.0, 0.8333, 0.398], ["Ga", 1.0, 0.3333, 0.398], ["N", 0.0, 0.5, 0.3855], ["N", 0.1667, 0.8333, 0.3855], ["N", 0.0, 0.0, 0.3855], ["N", 0.1667, 0.3333, 0.3855], ["N", 0.3333, 0.6667, 0.3855], ["N", 0.3333, 0.1667, 0.3855], ["N", 0.5, 0.5, 0.3855], ["N", 0.6667, 0.8333, 0.3855], ["N", 0.5, 0.0, 0.3855], ["N", 0.6667, 0.3333, 0.3855], ["N", 0.8333, 0.6667, 0.3855], ["N", 0.8333, 0.1667, 0.3855], ["Ga", 0.0, 0.5, 0.347], ["Ga", 0.1667, 0.8333, 0.347], ["Ga", 0.0, 0.0, 0.347], ["Ga", 0.1667, 0.3333, 0.347], ["Ga", 0.3333, 0.6667, 0.347], ["Ga", 0.3333, 0.1667, 0.347], ["Ga", 0.5, 0.5, 0.347], ["Ga", 0.6667, 0.8333, 0.347], ["Ga", 0.5, 0.0, 0.347], ["Ga", 0.6667, 0.3333, 0.347], ["Ga", 0.8333, 0.6667, 0.347], ["Ga", 0.8333, 0.1667, 0.347], ["N", 0.1667, 0.6667, 0.3344], ["N", 0.3333, 1.0, 0.3344], ["N", 0.1667, 0.1667, 0.3344], ["N", 0.3333, 0.5, 0.3344], ["N", 0.5, 0.8333, 0.3344], ["N", 0.5, 0.3333, 0.3344], ["N", 0.6667, 0.6667, 0.3344], ["N", 0.8333, 1.0, 0.3344], ["N", 0.6667, 0.1667, 0.3344], ["N", 0.8333, 0.5, 0.3344], ["N", 0.0, 0.8333, 0.3344], ["N", 1.0, 0.3333, 0.3344], ["H", 0.3333, 1.0, 0.3144], ["H", 0.1667, 0.1667, 0.3144], ["H", 0.3333, 0.5, 0.3144], ["H", 0.5, 0.8333, 0.3144], ["H", 0.6667, 0.6667, 0.3144], ["H", 0.6667, 0.1667, 0.3144], ["H", 0.8333, 0.5, 0.3144], ["H", 0.0, 0.8333, 0.3144], ["H", 1.0, 0.3333, 0.3144], ["Ga", 0.0172, 0.499, 0.0037], ["Ga", 0.167, 0.8367, 0.0007], ["Ga", 0.9954, 0.0025, 0.996], ["Ga", 0.1694, 0.3521, 0.0055], ["Ga", 0.3172, 0.6516, 0.0035], ["Ga", 0.3328, 0.1679, 0.0016], ["Ga", 0.5002, 0.4958, 0.9996], ["Ga", 0.6557, 0.8205, 0.9975], ["Ga", 0.5004, 0.9988, 0.9989], ["Ga", 0.6659, 0.331, 0.9976], ["Ga", 0.8403, 0.6677, 0.9964], ["Ga", 0.8369, 0.1728, 0.9978], ["N", 0.1654, 0.6746, 0.0153], ["N", 0.3349, 0.0026, 0.0131], ["N", 0.1651, 0.174, 0.0108], ["N", 0.3446, 0.5032, 0.0156], ["N", 0.4908, 0.8258, 0.0114], ["N", 0.5025, 0.3319, 0.0129], ["N", 0.6701, 0.6617, 0.0111], ["N", 0.825, 0.9961, 0.01], ["N", 0.6668, 0.166, 0.0113], ["N", 0.8406, 0.4978, 0.01], ["N", 0.9998, 0.8388, 0.0113], ["N", 0.9948, 0.3268, 0.016], ["Ga", 0.1666, 0.6685, 0.0527], ["Ga", 0.3341, 1.0, 0.0511], ["Ga", 0.1655, 0.1658, 0.0505], ["Ga", 0.3362, 0.5009, 0.053], ["Ga", 0.5001, 0.8334, 0.0504], ["Ga", 0.5009, 0.3334, 0.0509], ["Ga", 0.6677, 0.6664, 0.0499], ["Ga", 0.8323, 0.9996, 0.0492], ["Ga", 0.6671, 0.1671, 0.05], ["Ga", 0.8332, 0.4999, 0.0498], ["Ga", 0.9992, 0.834, 0.0499], ["Ga", 0.9977, 0.3314, 0.0531], ["N", 0.0, 0.5, 0.0636], ["N", 0.1667, 0.8333, 0.0636], ["N", 0.0, 0.0, 0.0636], ["N", 0.1667, 0.3333, 0.0636], ["N", 0.3333, 0.6667, 0.0636], ["N", 0.3333, 0.1667, 0.0636], ["N", 0.5, 0.5, 0.0636], ["N", 0.6667, 0.8333, 0.0636], ["N", 0.5, 0.0, 0.0636], ["N", 0.6667, 0.3333, 0.0636], ["N", 0.8333, 0.6667, 0.0636], ["N", 0.8333, 0.1667, 0.0636], ["Ga", 0.0, 0.5, 0.102], ["Ga", 0.1667, 0.8333, 0.102], ["Ga", 0.0, 0.0, 0.102], ["Ga", 0.1667, 0.3333, 0.102], ["Ga", 0.3333, 0.6667, 0.102], ["Ga", 0.3333, 0.1667, 0.102], ["Ga", 0.5, 0.5, 0.102], ["Ga", 0.6667, 0.8333, 0.102], ["Ga", 0.5, 0.0, 0.102], ["Ga", 0.6667, 0.3333, 0.102], ["Ga", 0.8333, 0.6667, 0.102], ["Ga", 0.8333, 0.1667, 0.102], ["N", 0.1667, 0.6667, 0.1146], ["N", 0.3333, 1.0, 0.1146], ["N", 0.1667, 0.1667, 0.1146], ["N", 0.3333, 0.5, 0.1146], ["N", 0.5, 0.8333, 0.1146], ["N", 0.5, 0.3333, 0.1146], ["N", 0.6667, 0.6667, 0.1146], ["N", 0.8333, 1.0, 0.1146], ["N", 0.6667, 0.1667, 0.1146], ["N", 0.8333, 0.5, 0.1146], ["N", 0.0, 0.8333, 0.1146], ["N", 1.0, 0.3333, 0.1146], ["Ga", 0.1667, 0.6667, 0.153], ["Ga", 0.3333, 1.0, 0.153], ["Ga", 0.1667, 0.1667, 0.153], ["Ga", 0.3333, 0.5, 0.153], ["Ga", 0.5, 0.8333, 0.153], ["Ga", 0.5, 0.3333, 0.153], ["Ga", 0.6667, 0.6667, 0.153], ["Ga", 0.8333, 1.0, 0.153], ["Ga", 0.6667, 0.1667, 0.153], ["Ga", 0.8333, 0.5, 0.153], ["Ga", 0.0, 0.8333, 0.153], ["Ga", 1.0, 0.3333, 0.153], ["N", 0.0, 0.5, 0.1656], ["N", 0.1667, 0.8333, 0.1656], ["N", 0.0, 0.0, 0.1656], ["N", 0.1667, 0.3333, 0.1656], ["N", 0.3333, 0.6667, 0.1656], ["N", 0.3333, 0.1667, 0.1656], ["N", 0.5, 0.5, 0.1656], ["N", 0.6667, 0.8333, 0.1656], ["N", 0.5, 0.0, 0.1656], ["N", 0.6667, 0.3333, 0.1656], ["N", 0.8333, 0.6667, 0.1656], ["N", 0.8333, 0.1667, 0.1656], ["Ga", 0.0, 0.5, 0.204], ["Ga", 0.1667, 0.8333, 0.204], ["Ga", 0.0, 0.0, 0.204], ["Ga", 0.1667, 0.3333, 0.204], ["Ga", 0.3333, 0.6667, 0.204], ["Ga", 0.3333, 0.1667, 0.204], ["Ga", 0.5, 0.5, 0.204], ["Ga", 0.6667, 0.8333, 0.204], ["Ga", 0.5, 0.0, 0.204], ["Ga", 0.6667, 0.3333, 0.204], ["Ga", 0.8333, 0.6667, 0.204], ["Ga", 0.8333, 0.1667, 0.204], ["N", 0.1667, 0.6667, 0.2166], ["N", 0.3333, 1.0, 0.2166], ["N", 0.1667, 0.1667, 0.2166], ["N", 0.3333, 0.5, 0.2166], ["N", 0.5, 0.8333, 0.2166], ["N", 0.5, 0.3333, 0.2166], ["N", 0.6667, 0.6667, 0.2166], ["N", 0.8333, 1.0, 0.2166], ["N", 0.6667, 0.1667, 0.2166], ["N", 0.8333, 0.5, 0.2166], ["N", 0.0, 0.8333, 0.2166], ["N", 1.0, 0.3333, 0.2166], ["H", 0.3333, 1.0, 0.2366], ["H", 0.1667, 0.1667, 0.2366], ["H", 0.3333, 0.5, 0.2366], ["H", 0.5, 0.8333, 0.2366], ["H", 0.6667, 0.6667, 0.2366], ["H", 0.6667, 0.1667, 0.2366], ["H", 0.8333, 0.5, 0.2366], ["H", 0.0, 0.8333, 0.2366], ["H", 1.0, 0.3333, 0.2366], ["O", 0.4134, 0.1781, 0.6537], ["O", 0.2444, 0.5, 0.8662], ["O", 0.5206, 0.865, 0.6345], ["Ba", 0.7247, 0.601, 0.61], ["O", 0.0791, 0.9835, 0.7168], ["O", 0.4778, 0.4963, 0.5872], ["O", 0.707, 0.2543, 0.8049], ["O", 0.8798, 0.2317, 0.9636], ["O", 0.5824, 0.2672, 0.7002], ["O", 0.6686, 0.6512, 0.7732], ["Ba", 0.2248, 0.2121, 0.6886], ["Ba", 0.8281, 0.0929, 0.7917], ["O", 0.3127, 0.5062, 0.6303], ["O", 0.9625, 0.6519, 0.6377], ["Ba", 0.6261, 0.4724, 0.8113], ["Ba", 0.0635, 0.4203, 0.8298], ["Al", 0.1601, 0.0761, 0.7464], ["Al", 0.5418, 0.3312, 0.6712], ["O", 0.8319, 0.1914, 0.5912], ["Ba", 0.1783, 0.0719, 0.8122], ["O", 0.4706, 0.9603, 0.5861], ["O", 0.0013, 0.1547, 0.8288], ["Al", 0.1189, 0.4202, 0.8915], ["O", 0.957, 0.5873, 0.851], ["Ba", 0.8315, 0.0159, 0.6226], ["Ba", 0.4224, 0.6408, 0.6699], ["O", 0.6906, 0.334, 0.858], ["O", 0.7064, 0.3924, 0.7586], ["O", 0.9433, 0.3671, 0.8806], ["Ba", 0.8725, 0.0954, 0.8716], ["O", 0.5417, 0.8884, 0.9025], ["O", 0.8498, 0.884, 0.8989], ["Ba", 0.1669, 0.3857, 0.7479], ["O", 0.3071, 0.9764, 0.9193], ["O", 0.1926, 0.6865, 0.815], ["Ba", 0.8378, 0.9935, 0.7186], ["O", 0.587, 0.0408, 0.8455], ["O", 0.1531, 0.5096, 0.9208], ["O", 0.3003, 0.2464, 0.738], ["Ba", 0.5311, 0.1121, 0.8966], ["O", 0.9353, 0.3318, 0.7709], ["Al", 0.338, 0.9988, 0.9528], ["O", 0.3527, 0.6786, 0.5858], ["Ba", 0.4968, 0.1482, 0.7473], ["O", 0.3905, 0.8489, 0.7118], ["Ba", 0.1083, 0.7824, 0.6991], ["Ba", 0.8644, 0.4031, 0.7194], ["Al", 0.4965, 0.7987, 0.7303], ["O", 0.1832, 0.3786, 0.5855], ["O", 0.9296, 0.4075, 0.6645], ["Ba", 0.5336, 0.7357, 0.7917], ["Ba", 0.1588, 0.2873, 0.9452], ["O", 0.0384, 0.2274, 0.6474], ["Al", 0.9552, 0.2643, 0.6733], ["O", 0.9075, 0.5497, 0.7982], ["O", 0.4458, 0.2116, 0.8293], ["Ba", 0.9093, 0.464, 0.9414], ["O", 0.6842, 0.4206, 0.6484], ["O", 0.4646, 0.3349, 0.917], ["O", 0.0079, 0.8183, 0.8179], ["O", 0.045, 0.646, 0.7385], ["O", 0.6037, 0.9362, 0.7532], ["Ba", 0.7571, 0.9963, 0.938], ["Al", 0.4992, 0.8334, 0.6008], ["Al", 0.8486, 0.4563, 0.8735], ["Ba", 0.6623, 0.6183, 0.9305], ["Ba", 0.539, 0.0283, 0.6766], ["O", 0.0431, 0.6714, 0.5753], ["O", 0.1156, 0.2579, 0.8961], ["O", 0.6476, 0.8277, 0.5885], ["Ba", 0.2518, 0.2427, 0.621], ["O", 0.3415, 0.1551, 0.964], ["Al", 0.8579, 0.5225, 0.6613], ["O", 0.4504, 0.4474, 0.9646], ["Al", 0.6006, 0.197, 0.834], ["O", 0.466, 0.4341, 0.68], ["Al", 0.8194, 0.3856, 0.7824], ["O", 0.0258, 0.0828, 0.7642], ["O", 0.7082, 0.4063, 0.5847], ["Ba", 0.8246, 0.7354, 0.8612], ["O", 0.853, 0.5901, 0.6921], ["Ba", 0.2457, 0.766, 0.7671], ["O", 0.1719, 0.5043, 0.9794], ["O", 0.0044, 0.9676, 0.5911], ["Al", 0.4796, 0.3162, 0.9507], ["Al", 0.0295, 0.6729, 0.8216], ["O", 0.233, 0.9936, 0.765], ["O", 0.3862, 0.6431, 0.7489], ["Ba", 0.3638, 0.737, 0.9379], ["Ba", 0.4427, 0.7688, 0.8594], ["O", 0.6128, 0.7815, 0.9625], ["Ba", 0.0181, 0.4333, 0.6153], ["O", 0.3434, 0.1398, 0.5884], ["O", 0.7938, 0.1109, 0.6788], ["Ba", 0.5781, 0.192, 0.6119], ["O", 0.8579, 0.6643, 0.9607], ["O", 0.8215, 0.5457, 0.8994], ["O", 0.5819, 0.6459, 0.8386], ["O", 0.6051, 0.7677, 0.709], ["Ba", 0.1543, 0.862, 0.6103], ["Ba", 0.5969, 0.5275, 0.7257], ["Ba", 0.364, 0.3454, 0.8735], ["O", 0.6415, 0.3406, 0.9614], ["O", 0.1981, 0.8411, 0.9652], ["O", 0.4906, 0.9985, 0.9625], ["Ba", 0.9223, 0.7522, 0.7674], ["Al", 0.3411, 0.5224, 0.5972], ["O", 0.0515, 0.3025, 0.7032], ["Ba", 0.0334, 0.8651, 0.9281], ["O", 0.9995, 0.0217, 0.9603]]}, "structure_after_r2scan": {"lattice_angstrom": [[9.567, 5.524, 0.0], [-9.567, 5.524, 0.0], [0.0, 0.0, 50.916]], "sites_fractional": [["Ga", 0.0066, 0.5205, 0.5492], ["Ga", 0.1555, 0.8145, 0.5475], ["Ga", 0.0006, 0.9994, 0.5555], ["Ga", 0.1647, 0.3371, 0.5505], ["Ga", 0.3406, 0.6701, 0.5484], ["Ga", 0.3311, 0.1605, 0.5536], ["Ga", 0.4959, 0.4931, 0.5515], ["Ga", 0.6688, 0.8364, 0.5526], ["Ga", 0.4943, 0.9958, 0.5509], ["Ga", 0.6703, 0.3417, 0.5514], ["Ga", 0.8388, 0.6669, 0.5445], ["Ga", 0.8309, 0.1729, 0.5554], ["N", 0.178, 0.6657, 0.5348], ["N", 0.3243, 0.9907, 0.5388], ["N", 0.1647, 0.1666, 0.5404], ["N", 0.3359, 0.5007, 0.5375], ["N", 0.5061, 0.836, 0.5375], ["N", 0.497, 0.3291, 0.5388], ["N", 0.6677, 0.6656, 0.5399], ["N", 0.8366, 0.0054, 0.541], ["N", 0.6631, 0.1679, 0.54], ["N", 0.8354, 0.501, 0.5358], ["N", 0.0005, 0.8382, 0.5374], ["N", 0.9965, 0.3412, 0.5401], ["Ga", 0.1682, 0.6662, 0.4978], ["Ga", 0.333, 0.9999, 0.5004], ["Ga", 0.1664, 0.166, 0.5014], ["Ga", 0.3333, 0.4997, 0.4997], ["Ga", 0.5011, 0.8342, 0.4997], ["Ga", 0.4991, 0.3322, 0.5007], ["Ga", 0.6648, 0.6667, 0.5001], ["Ga", 0.8346, 0.0017, 0.5019], ["Ga", 0.667, 0.1668, 0.5012], ["Ga", 0.8331, 0.4982, 0.4983], ["Ga", 0.0013, 0.8366, 0.4991], ["Ga", 0.9987, 0.3336, 0.501], ["N", 0.0, 0.5, 0.4875], ["N", 0.1667, 0.8333, 0.4875], ["N", 0.0, 0.0, 0.4875], ["N", 0.1667, 0.3333, 0.4875], ["N", 0.3333, 0.6667, 0.4875], ["N", 0.3333, 0.1667, 0.4875], ["N", 0.5, 0.5, 0.4875], ["N", 0.6667, 0.8333, 0.4875], ["N", 0.5, 0.0, 0.4875], ["N", 0.6667, 0.3333, 0.4875], ["N", 0.8333, 0.6667, 0.4875], ["N", 0.8333, 0.1667, 0.4875], ["Ga", 0.0, 0.5, 0.449], ["Ga", 0.1667, 0.8333, 0.449], ["Ga", 0.0, 0.0, 0.449], ["Ga", 0.1667, 0.3333, 0.449], ["Ga", 0.3333, 0.6667, 0.449], ["Ga", 0.3333, 0.1667, 0.449], ["Ga", 0.5, 0.5, 0.449], ["Ga", 0.6667, 0.8333, 0.449], ["Ga", 0.5, 0.0, 0.449], ["Ga", 0.6667, 0.3333, 0.449], ["Ga", 0.8333, 0.6667, 0.449], ["Ga", 0.8333, 0.1667, 0.449], ["N", 0.1667, 0.6667, 0.4365], ["N", 0.3333, 1.0, 0.4365], ["N", 0.1667, 0.1667, 0.4365], ["N", 0.3333, 0.5, 0.4365], ["N", 0.5, 0.8333, 0.4365], ["N", 0.5, 0.3333, 0.4365], ["N", 0.6667, 0.6667, 0.4365], ["N", 0.8333, 1.0, 0.4365], ["N", 0.6667, 0.1667, 0.4365], ["N", 0.8333, 0.5, 0.4365], ["N", 0.0, 0.8333, 0.4365], ["N", 1.0, 0.3333, 0.4365], ["Ga", 0.1667, 0.6667, 0.398], ["Ga", 0.3333, 1.0, 0.398], ["Ga", 0.1667, 0.1667, 0.398], ["Ga", 0.3333, 0.5, 0.398], ["Ga", 0.5, 0.8333, 0.398], ["Ga", 0.5, 0.3333, 0.398], ["Ga", 0.6667, 0.6667, 0.398], ["Ga", 0.8333, 1.0, 0.398], ["Ga", 0.6667, 0.1667, 0.398], ["Ga", 0.8333, 0.5, 0.398], ["Ga", 0.0, 0.8333, 0.398], ["Ga", 1.0, 0.3333, 0.398], ["N", 0.0, 0.5, 0.3855], ["N", 0.1667, 0.8333, 0.3855], ["N", 0.0, 0.0, 0.3855], ["N", 0.1667, 0.3333, 0.3855], ["N", 0.3333, 0.6667, 0.3855], ["N", 0.3333, 0.1667, 0.3855], ["N", 0.5, 0.5, 0.3855], ["N", 0.6667, 0.8333, 0.3855], ["N", 0.5, 0.0, 0.3855], ["N", 0.6667, 0.3333, 0.3855], ["N", 0.8333, 0.6667, 0.3855], ["N", 0.8333, 0.1667, 0.3855], ["Ga", 0.0, 0.5, 0.347], ["Ga", 0.1667, 0.8333, 0.347], ["Ga", 0.0, 0.0, 0.347], ["Ga", 0.1667, 0.3333, 0.347], ["Ga", 0.3333, 0.6667, 0.347], ["Ga", 0.3333, 0.1667, 0.347], ["Ga", 0.5, 0.5, 0.347], ["Ga", 0.6667, 0.8333, 0.347], ["Ga", 0.5, 0.0, 0.347], ["Ga", 0.6667, 0.3333, 0.347], ["Ga", 0.8333, 0.6667, 0.347], ["Ga", 0.8333, 0.1667, 0.347], ["N", 0.1667, 0.6667, 0.3344], ["N", 0.3333, 1.0, 0.3344], ["N", 0.1667, 0.1667, 0.3344], ["N", 0.3333, 0.5, 0.3344], ["N", 0.5, 0.8333, 0.3344], ["N", 0.5, 0.3333, 0.3344], ["N", 0.6667, 0.6667, 0.3344], ["N", 0.8333, 1.0, 0.3344], ["N", 0.6667, 0.1667, 0.3344], ["N", 0.8333, 0.5, 0.3344], ["N", 0.0, 0.8333, 0.3344], ["N", 1.0, 0.3333, 0.3344], ["H", 0.3333, 1.0, 0.3144], ["H", 0.1667, 0.1667, 0.3144], ["H", 0.3333, 0.5, 0.3144], ["H", 0.5, 0.8333, 0.3144], ["H", 0.6667, 0.6667, 0.3144], ["H", 0.6667, 0.1667, 0.3144], ["H", 0.8333, 0.5, 0.3144], ["H", 0.0, 0.8333, 0.3144], ["H", 1.0, 0.3333, 0.3144], ["Ga", 0.0172, 0.4987, 0.0034], ["Ga", 0.166, 0.8357, 0.0011], ["Ga", 0.9946, 0.001, 0.9964], ["Ga", 0.169, 0.3511, 0.0052], ["Ga", 0.3167, 0.6511, 0.0036], ["Ga", 0.3323, 0.1673, 0.0017], ["Ga", 0.4991, 0.4954, 0.9999], ["Ga", 0.6554, 0.8199, 0.9979], ["Ga", 0.4994, 0.9984, 0.999], ["Ga", 0.665, 0.3308, 0.9977], ["Ga", 0.8394, 0.6666, 0.9966], ["Ga", 0.8361, 0.1722, 0.9979], ["N", 0.165, 0.6737, 0.0155], ["N", 0.3343, 0.0022, 0.0132], ["N", 0.1647, 0.1733, 0.0109], ["N", 0.3433, 0.5027, 0.0157], ["N", 0.4903, 0.8256, 0.0115], ["N", 0.5018, 0.3314, 0.0131], ["N", 0.6695, 0.6609, 0.0114], ["N", 0.8246, 0.9958, 0.0102], ["N", 0.6661, 0.1657, 0.0113], ["N", 0.8402, 0.4968, 0.0101], ["N", 0.9989, 0.8375, 0.0115], ["N", 0.9947, 0.3266, 0.0159], ["Ga", 0.1664, 0.6684, 0.0528], ["Ga", 0.3341, 1.0, 0.0511], ["Ga", 0.1654, 0.1658, 0.0505], ["Ga", 0.336, 0.5008, 0.053], ["Ga", 0.4998, 0.8333, 0.0504], ["Ga", 0.5009, 0.3334, 0.0509], ["Ga", 0.6676, 0.6662, 0.0499], ["Ga", 0.8321, 0.9996, 0.0493], ["Ga", 0.667, 0.1671, 0.0499], ["Ga", 0.8333, 0.4998, 0.0497], ["Ga", 0.9989, 0.8338, 0.05], ["Ga", 0.9977, 0.3314, 0.053], ["N", 0.0, 0.5, 0.0636], ["N", 0.1667, 0.8333, 0.0636], ["N", 0.0, 0.0, 0.0636], ["N", 0.1667, 0.3333, 0.0636], ["N", 0.3333, 0.6667, 0.0636], ["N", 0.3333, 0.1667, 0.0636], ["N", 0.5, 0.5, 0.0636], ["N", 0.6667, 0.8333, 0.0636], ["N", 0.5, 0.0, 0.0636], ["N", 0.6667, 0.3333, 0.0636], ["N", 0.8333, 0.6667, 0.0636], ["N", 0.8333, 0.1667, 0.0636], ["Ga", 0.0, 0.5, 0.102], ["Ga", 0.1667, 0.8333, 0.102], ["Ga", 0.0, 0.0, 0.102], ["Ga", 0.1667, 0.3333, 0.102], ["Ga", 0.3333, 0.6667, 0.102], ["Ga", 0.3333, 0.1667, 0.102], ["Ga", 0.5, 0.5, 0.102], ["Ga", 0.6667, 0.8333, 0.102], ["Ga", 0.5, 0.0, 0.102], ["Ga", 0.6667, 0.3333, 0.102], ["Ga", 0.8333, 0.6667, 0.102], ["Ga", 0.8333, 0.1667, 0.102], ["N", 0.1667, 0.6667, 0.1146], ["N", 0.3333, 1.0, 0.1146], ["N", 0.1667, 0.1667, 0.1146], ["N", 0.3333, 0.5, 0.1146], ["N", 0.5, 0.8333, 0.1146], ["N", 0.5, 0.3333, 0.1146], ["N", 0.6667, 0.6667, 0.1146], ["N", 0.8333, 1.0, 0.1146], ["N", 0.6667, 0.1667, 0.1146], ["N", 0.8333, 0.5, 0.1146], ["N", 0.0, 0.8333, 0.1146], ["N", 1.0, 0.3333, 0.1146], ["Ga", 0.1667, 0.6667, 0.153], ["Ga", 0.3333, 1.0, 0.153], ["Ga", 0.1667, 0.1667, 0.153], ["Ga", 0.3333, 0.5, 0.153], ["Ga", 0.5, 0.8333, 0.153], ["Ga", 0.5, 0.3333, 0.153], ["Ga", 0.6667, 0.6667, 0.153], ["Ga", 0.8333, 1.0, 0.153], ["Ga", 0.6667, 0.1667, 0.153], ["Ga", 0.8333, 0.5, 0.153], ["Ga", 0.0, 0.8333, 0.153], ["Ga", 1.0, 0.3333, 0.153], ["N", 0.0, 0.5, 0.1656], ["N", 0.1667, 0.8333, 0.1656], ["N", 0.0, 0.0, 0.1656], ["N", 0.1667, 0.3333, 0.1656], ["N", 0.3333, 0.6667, 0.1656], ["N", 0.3333, 0.1667, 0.1656], ["N", 0.5, 0.5, 0.1656], ["N", 0.6667, 0.8333, 0.1656], ["N", 0.5, 0.0, 0.1656], ["N", 0.6667, 0.3333, 0.1656], ["N", 0.8333, 0.6667, 0.1656], ["N", 0.8333, 0.1667, 0.1656], ["Ga", 0.0, 0.5, 0.204], ["Ga", 0.1667, 0.8333, 0.204], ["Ga", 0.0, 0.0, 0.204], ["Ga", 0.1667, 0.3333, 0.204], ["Ga", 0.3333, 0.6667, 0.204], ["Ga", 0.3333, 0.1667, 0.204], ["Ga", 0.5, 0.5, 0.204], ["Ga", 0.6667, 0.8333, 0.204], ["Ga", 0.5, 0.0, 0.204], ["Ga", 0.6667, 0.3333, 0.204], ["Ga", 0.8333, 0.6667, 0.204], ["Ga", 0.8333, 0.1667, 0.204], ["N", 0.1667, 0.6667, 0.2166], ["N", 0.3333, 1.0, 0.2166], ["N", 0.1667, 0.1667, 0.2166], ["N", 0.3333, 0.5, 0.2166], ["N", 0.5, 0.8333, 0.2166], ["N", 0.5, 0.3333, 0.2166], ["N", 0.6667, 0.6667, 0.2166], ["N", 0.8333, 1.0, 0.2166], ["N", 0.6667, 0.1667, 0.2166], ["N", 0.8333, 0.5, 0.2166], ["N", 0.0, 0.8333, 0.2166], ["N", 1.0, 0.3333, 0.2166], ["H", 0.3333, 1.0, 0.2366], ["H", 0.1667, 0.1667, 0.2366], ["H", 0.3333, 0.5, 0.2366], ["H", 0.5, 0.8333, 0.2366], ["H", 0.6667, 0.6667, 0.2366], ["H", 0.6667, 0.1667, 0.2366], ["H", 0.8333, 0.5, 0.2366], ["H", 0.0, 0.8333, 0.2366], ["H", 1.0, 0.3333, 0.2366], ["O", 0.4004, 0.1724, 0.6543], ["O", 0.2321, 0.491, 0.8658], ["O", 0.5148, 0.8587, 0.6344], ["Ba", 0.7184, 0.5987, 0.6103], ["O", 0.0644, 0.9792, 0.716], ["O", 0.4734, 0.4942, 0.5875], ["O", 0.707, 0.2553, 0.8088], ["O", 0.8783, 0.2284, 0.9636], ["O", 0.5699, 0.2585, 0.7006], ["O", 0.647, 0.6382, 0.7754], ["Ba", 0.2069, 0.2097, 0.6884], ["Ba", 0.8124, 0.0813, 0.7918], ["O", 0.3068, 0.5027, 0.6307], ["O", 0.9528, 0.6389, 0.6367], ["Ba", 0.6249, 0.4713, 0.8139], ["Ba", 0.0467, 0.4108, 0.83], ["Al", 0.1434, 0.0697, 0.7459], ["Al", 0.5279, 0.3255, 0.6722], ["O", 0.8296, 0.1902, 0.5912], ["Ba", 0.1678, 0.0676, 0.8115], ["O", 0.4728, 0.9619, 0.5863], ["O", 0.9889, 0.1451, 0.8285], ["Al", 0.1097, 0.4143, 0.8916], ["O", 0.9324, 0.5742, 0.8496], ["Ba", 0.8221, 0.0122, 0.6228], ["Ba", 0.4315, 0.6443, 0.6698], ["O", 0.6711, 0.3269, 0.8614], ["O", 0.6818, 0.3725, 0.7604], ["O", 0.9326, 0.3652, 0.8818], ["Ba", 0.8646, 0.09, 0.8718], ["O", 0.5365, 0.876, 0.9039], ["O", 0.8491, 0.8847, 0.8992], ["Ba", 0.1407, 0.376, 0.7477], ["O", 0.3036, 0.9745, 0.9196], ["O", 0.177, 0.6757, 0.8157], ["Ba", 0.8229, 0.985, 0.7182], ["O", 0.5685, 0.037, 0.8487], ["O", 0.1509, 0.5054, 0.9208], ["O", 0.2777, 0.2436, 0.7381], ["Ba", 0.5338, 0.1075, 0.8985], ["O", 0.9154, 0.3185, 0.7712], ["Al", 0.3343, 0.996, 0.953], ["O", 0.3488, 0.6765, 0.586], ["Ba", 0.4829, 0.1296, 0.7476], ["O", 0.376, 0.8322, 0.7103], ["Ba", 0.0984, 0.7779, 0.6992], ["Ba", 0.844, 0.4009, 0.7197], ["Al", 0.4774, 0.7857, 0.7311], ["O", 0.1798, 0.3764, 0.5856], ["O", 0.9028, 0.3874, 0.6636], ["Ba", 0.5111, 0.7229, 0.7935], ["Ba", 0.1532, 0.2823, 0.9449], ["O", 0.0286, 0.2223, 0.6479], ["Al", 0.9312, 0.2475, 0.6728], ["O", 0.8968, 0.5459, 0.7965], ["O", 0.4362, 0.2118, 0.8297], ["Ba", 0.907, 0.4615, 0.9409], ["O", 0.6677, 0.4185, 0.6488], ["O", 0.4603, 0.3346, 0.9175], ["O", 0.9953, 0.8118, 0.8175], ["O", 0.0285, 0.6423, 0.7385], ["O", 0.5728, 0.9255, 0.7543], ["Ba", 0.7582, 0.9923, 0.9379], ["Al", 0.4955, 0.8311, 0.6007], ["Al", 0.8357, 0.4522, 0.8743], ["Ba", 0.6591, 0.6161, 0.9303], ["Ba", 0.5216, 0.0206, 0.6762], ["O", 0.0412, 0.6694, 0.5756], ["O", 0.1031, 0.2507, 0.8964], ["O", 0.6433, 0.8239, 0.5885], ["Ba", 0.2423, 0.2376, 0.6213], ["O", 0.3401, 0.1533, 0.9644], ["Al", 0.8447, 0.5131, 0.6607], ["O", 0.4478, 0.4463, 0.9652], ["Al", 0.5878, 0.1938, 0.8363], ["O", 0.4506, 0.4257, 0.6818], ["Al", 0.8031, 0.3752, 0.7833], ["O", 0.0048, 0.067, 0.764], ["O", 0.7048, 0.4042, 0.5851], ["Ba", 0.817, 0.7355, 0.8614], ["O", 0.85, 0.5881, 0.6907], ["Ba", 0.2257, 0.7556, 0.7679], ["O", 0.1709, 0.5042, 0.9792], ["O", 0.9985, 0.9629, 0.5911], ["Al", 0.4763, 0.3153, 0.951], ["Al", 0.0135, 0.6643, 0.8209], ["O", 0.2186, 0.9879, 0.7641], ["O", 0.3666, 0.6302, 0.75], ["Ba", 0.3609, 0.7312, 0.9388], ["Ba", 0.4268, 0.7619, 0.861], ["O", 0.6128, 0.7804, 0.9631], ["Ba", 0.0129, 0.4285, 0.616], ["O", 0.3367, 0.1365, 0.5886], ["O", 0.7734, 0.0865, 0.6756], ["Ba", 0.5705, 0.192, 0.6126], ["O", 0.8555, 0.6611, 0.9611], ["O", 0.8218, 0.5514, 0.9], ["O", 0.5707, 0.6456, 0.8396], ["O", 0.5915, 0.7536, 0.7119], ["Ba", 0.1424, 0.8567, 0.6105], ["Ba", 0.5495, 0.501, 0.7308], ["Ba", 0.3572, 0.339, 0.8737], ["O", 0.6387, 0.3395, 0.9617], ["O", 0.195, 0.839, 0.9656], ["O", 0.4879, 0.9972, 0.9627], ["Ba", 0.9022, 0.748, 0.767], ["Al", 0.3365, 0.5201, 0.5977], ["O", 0.0152, 0.2791, 0.7039], ["Ba", 0.03, 0.8594, 0.928], ["O", 0.9973, 0.0168, 0.9609]]}, "definitions": "The barrier for holes is the channel's valence edge less the insulator's, and that for electrons is the insulator's conduction edge less the channel's. By our own rule, the glass's valence edge passes over one filled level for every 20 anions, which in oxides usually puts it 0.2 to 0.7 eV under the highest, and with nitrogen can put it further. Its conduction edge passes over up to as many empty levels that are spread over fewer than ten atoms.", "run_times": ["r²SCAN and HSE06 on the channel's crystal (4 atoms): 11 s on 16 vCPUs (Intel Xeon).", "melt, quench and vibrations of the glass with PET-MAD, 6 runs (99 atoms): 1,815 to 1,906 s each on 4 vCPUs (AMD EPYC).", "r²SCAN relaxation of the glass in the DFT code, 6 runs (99 atoms): 139 to 745 s each on 16 vCPUs (AMD EPYC, Intel Xeon).", "levels of the glass in the DFT code, once with HSE06 and twice with dielectric-dependent PBE0, 6 runs (99 atoms): 243 to 497 s each on 16 vCPUs (AMD EPYC, Intel Xeon).", "melt and quench of the insulator on the channel with PET-MAD, 10 runs (278 atoms): 665 to 1,303 s each on 16 vCPUs (AMD EPYC, Intel Xeon).", "r²SCAN relaxation of the stack in the DFT code, 10 runs (368 atoms): 548 to 1,265 s each on 16 vCPUs (AMD EPYC, Intel Xeon)."]}